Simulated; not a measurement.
{"formula": "NiIn(BO3)2", "space_group": "P-1", "property": "orbital make-up of the electronic states", "method": {"name": "r²SCAN+U (U = 2.4 eV on Ni), with Löwdin's projections of the states", "program": "our DFT code", "known_error": "In our tests on eleven compounds of Cr to Ni, VASP's U, which acts on other orbitals than our DFT code's, gave the d states 1 to 9 points more of the valence edge, in one made the lowest empty state another band's, and moved the d states' centre up by up to 0.4 eV and the anion's p down by up to 0.6 in the five where those were compared, while another choice of orbitals often changes a share by 10 to 60% of itself."}, "notes": ["Our DFT code projects the states on free atoms' orbitals, made orthogonal by Löwdin's method, and our own script averages over energy, so counts and shares are approximate.", "A shell's centre is the mean energy of the middle 80% of its filled states, over all its element's atoms, and its marks are the means around their 10% and 90% points. Its count includes its share of the bonds, so a formally empty shell has one too.", "What a shell has below the lowest energy that is counted, as in the 2s bands of N, O and F, is left out, so its count can be short.", "Energies are from the valence-band top, and states are counted down to −12 eV, or −17 for In 5s. A shell may have gaps between its marks, so its centre is a mean and needn't be a level. Weight in a distant band can pull a mark far out, and the centre too.", "The U lowers the filled states of the shell that it acts on and raises the empty ones, so these figures depend on its size.", "The shares of the highest filled and the lowest empty state are means over any states that are degenerate with them. Those within 0.3 eV can differ, since a flatter band nearby can outweigh that state.", "The rest of the states lies in shells that aren't named, such as most elements' outer s, or in no orbital, as between the atoms. Most metals' empty p shells aren't projected on, so their neighbours' counts and shares take in part of that weight.", "These states are calculated without spin–orbit coupling, which would split In 5p.", "The remaining notes are on the crystal's structure and ground state.", "In our tests on oxides, the gap in r²SCAN with a U missed measured ones by 0.5 eV on average, and was about as often too wide as too narrow.", "r²SCAN+U can choose the wrong magnetic order, or give one to a crystal that really has none.", "With a U, an order of the d orbitals can distort a crystal far more than it really does."], "caution": "The crystal's structure or ground state is in some doubt; see the notes after the results.", "values": {"filled_shells": {"Ni 3d": {"electrons_per_atom": 8.0, "centre_eV": -3.29, "lower_mark_eV": -5.8, "upper_mark_eV": -1.2}, "In 5s": {"electrons_per_atom": 0.5, "centre_eV": -5.81, "lower_mark_eV": -7.2, "upper_mark_eV": -2.7}, "In 5p": {"electrons_per_atom": 0.7, "centre_eV": -4.29, "lower_mark_eV": -6.5, "upper_mark_eV": -1.8}, "B 2p": {"electrons_per_atom": 1.0, "centre_eV": -4.85, "lower_mark_eV": -6.5, "upper_mark_eV": -2.1}, "O 2p": {"electrons_per_atom": 4.9, "centre_eV": -3.29, "lower_mark_eV": -6.5, "upper_mark_eV": -0.7}}, "shares_within_0.3_eV_of_the_valence_band_top_percent": {"O 2p": 81, "Ni 3d": 15, "the rest": 3}, "shares_within_0.3_eV_of_the_conduction_band_bottom_percent": {"O 2p": 56, "Ni 3d": 37, "B 2p": 1, "In 5p": 1, "In 5s": 1, "the rest": 5}, "shares_of_the_highest_filled_state_percent": {"O 2p": 78, "Ni 3d": 18, "the rest": 3}, "shares_of_the_lowest_empty_state_percent": {"O 2p": 50, "Ni 3d": 40, "In 5p": 1, "In 5s": 1, "B 2p": 1, "the rest": 6}}, "structure": {"cell": {"a": 4.61, "b": 4.672, "c": 5.579, "alpha": 90.05, "beta": 113.81, "gamma": 118.19}, "sites": [["Ni", "1a", 0, 0, 0], ["In", "1g", 0, 0.5, 0.5], ["B", "2i", 0.4955, 0.7519, 0.2261], ["O", "2i", 0.2046, 0.966, 0.7706], ["O", "2i", 0.2102, 0.7757, 0.2311], ["O", "2i", 0.4862, 0.4578, 0.2432]], "relaxed_in": "r²SCAN+U (U = 2.4 eV on Ni)", "starting_structure": "a calculated one from the Alexandria database"}, "ground_state": {"method": "r²SCAN+U", "program": "our DFT code", "energy_above_hull_meV_per_atom": 58, "magnetic_order": "antiferromagnetic"}, "notes_on_the_results": {"notes": ["The remaining notes are on the crystal's structure and ground state.", "The crystal's relaxation began in space group R-3 with 10 atoms in the primitive cell, and didn't keep that symmetry.", "The electrons with a U may settle in several states, and this is the lowest that a search found in this cell."]}, "run_times": {"this_property": ["Our DFT code, r²SCAN+U single point with density of states (20 atoms, 168 k-points, 1,144-point k-mesh for the density of states, spin-polarised): 80 s on 16 vCPUs (AMD EPYC)."]}}